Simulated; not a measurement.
{"formula": "Cs2LiTiF6", "space_group": "C2/m", "property": "magnetic ground state among collinear orders", "method": {"name": "r²SCAN+U (U = 1.4 eV on Ti)", "program": "dft", "known_error": "On oxides and halides with a U in our tests, it told rightly whether a magnet has a net moment or is an antiferromagnet in 158 of 184, missed measured ordered moments by 0.3 μB on average, and gave an order to 10 of 11 that really have none. Its competing phases and elements may have used any of our builds. Put on one zero, their energies agreed within 0.13 meV per atom in nine of ten, but about one magnetic run in fifty ended in another state."}, "notes": ["The moments are spins alone, and a site's is that within a sphere whose radius is about 0.4 of its atom's shortest bond.", "In our tests on five chlorides and bromides, the gap in r²SCAN with a U was up to 1.5 eV too narrow. We have tested no fluoride, whose gap may be several eV too narrow.", "A U can give moments to a compound with one d electron that really has none, as it does the metal SrVO₃, and VO₂, whose ions really pair.", "With a U, an order of the d orbitals can distort a crystal far more than it really does."], "caution": "Some of these results are doubtful; see the notes after them.", "values": {"magnetic_order": "ferromagnetic", "kind_of_order_is_decided_in_this_method": false, "net_moment_μB_per_formula_unit": 1.0, "magnetisation_T": 0.066, "site_moments_μB": {"Ti": 0.71}, "list_of_orders": [{"order": "spins opposed in none of the Ti–Ti pairs at 5.15 Å and 2/3 at 6.27 Å", "energy_meV_per_magnetic_atom": 0.0}, {"order": "parallel spins", "energy_meV_per_magnetic_atom": 0}, {"order": "spins opposed in all of the Ti–Ti pairs at 5.15 Å and 2/3 at 6.27 Å", "energy_meV_per_magnetic_atom": 0.1}, {"order": "spins opposed in all of the Ti–Ti pairs at 5.15 Å and none at 6.27 Å", "energy_meV_per_magnetic_atom": 0.1}]}, "structure": {"cell": {"a": 10.854, "b": 6.277, "c": 5.151, "beta": 91.26}, "sites": [["Cs", "4i", 0.3312, 0, 0.7818], ["Li", "2a", 0, 0, 0], ["Ti", "2c", 0, 0, 0.5], ["F", "4i", 0.1402, 0, 0.2535], ["F", "8j", 0.0694, 0.2162, 0.7364]], "relaxed_in": "r²SCAN+U (U = 1.4 eV on Ti)", "starting_structure": "a calculated one, made by putting other elements into a structure from the Materials Project or the Crystallography Open Database and relaxing it with the learned potential PET-OMat"}, "ground_state": {"method": "r²SCAN+U", "program": "dft", "energy_above_hull_meV_per_atom": 20}, "notes_on_the_results": {"notes": ["By their coarse meshes of k-points, the list's energies can be several meV off.", "The lowest orders that were compared lie within 1 meV per magnetic atom of each other, so in this method the crystal would order only below about 10 K, if at all, unless other pairs of spins couple more strongly.", "The crystal's relaxation began in space group P-3m1 with 10 atoms in the primitive cell, and didn't keep that symmetry.", "The magnetic order is undecided, since the lowest states are too close to rank with confidence. One of them has opposed spins and no net moment, and the values are for another.", "This is the lowest state found from seven collinear starts. The list's distances and energies, per Ti, are from rougher runs with fewer k-points, on the structure relaxed from parallel spins. With the full k-points, and relaxed only where that promised a gain, the best other state lies within 0.1 meV per Ti of it. The list leaves out the state without moments, which lies at +988.", "The electrons with a U may settle in several states, and this is the lowest that a search found in this cell. The orbitals with a U have less symmetry than the starting structure, and the atoms were free to follow. A run that starts from free atoms' orbitals, with high parallel spins, ends instead in another insulating state. That lies 4 meV per atom above the lowest state that a search of the orbitals finds, with both on a starting guess that a learned potential had relaxed and DFT hadn't."]}}